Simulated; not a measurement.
{"property": "hyperfine couplings of a paramagnetic defect, as ESR and ENDOR would see them", "host": "silicon", "formula": "Si", "defect": "Sn on a site of Si next to a vacancy of Si", "symbol": "Sn_Si–v_Si", "charge": -1, "spin_S": "1/2", "method": "Every coupling is calculated by DFT, and not measured, in the plane-wave PAW program VASP 6.6.1 (a patched build), with the tensors as in Szász, Hornos, Marsman and Gali (Phys. Rev. B 88, 075202). Each is under its method's name: the screened hybrid HSE06; DD-PBE0, an unscreened hybrid with a share of 1/ε∞ = 0.089 of exact exchange (with ε∞ from HSE06 in our DFT code); the meta-GGA r²SCAN; or the GGA PBEsol. With less exact exchange a trapped carrier tends to spread further. The cell has 216 sites, on r²SCAN's lattice from our DFT code, with the Γ point alone, a cutoff of 400 eV and the PAW files Si_GW and Sn_d_GW. The starting structure and the spin came from an earlier search over sites, shapes and spins, in r²SCAN and HSE06 in our DFT code. HSE06 relaxed it at that spin, aiming at forces under 0.05 eV/Å. Each method was then made self-consistent at that one structure and spin, from HSE06's orbitals. To show the one k-point's error, which is probably smaller in the hybrids, PBEsol was also run on a 2×2×2 Monkhorst–Pack mesh. It leaves out the frozen core's polarisation at Si and Sn. The calculation is scalar-relativistic, with no spin–orbit coupling, and so has no g shift and no orbital term. It has no vibrations either. Nuclear spins, moments and abundances are from EasySpin's table, after Stone (IAEA INDC(NDS)-0658 and 0650).", "lab_check": "For nuclei other than transition-metal guests' own, the method passed its check against 73 measured couplings of 45 centres: HSE06's median error in a coupling's size was 7%, with 65 within 30%. DD-PBE0's was 7%, r²SCAN's 10% and PBEsol's 19%. HSE06's median error in 16 measured quadrupole couplings' sizes was 8%, and 58 of 71 centres had the point group of their source's model. Signs weren't checked, and many of the measured values were read from abstracts or from others' tables. Another 8 measured centres have no finished calculation.", "known_error": "In tests in HSE06 on a few centres, the largest coupling of the atom with the most spin changed by up to 7% in a cell twice as large (5 centres, in SiC, AlN, Si₃N₄ and HfO₂), by up to 3% with a higher cutoff and finer grids (9 centres), and by under 1% when relaxed further (10). In the first two of those tests, weaker couplings changed by up to 11% and 6%. All of those were at the Γ point. For five more centres in smaller cells of InGaZnO₄, In₂O₃ and ZnO, three of them at a mean-value point, the higher cutoff and finer grids changed none by over 4%. In narrower gaps the spin reaches further, and the errors are larger: for Se⁺ in Si, in PBEsol, 512 sites on a mesh changed the nearest Si's coupling by about 20%, and a weaker one by over a factor of two. Each PAW file was tested on a few small radicals or free ions, against all-electron X2C in PySCF in the same functional, with the coupling's operator by our own code. Each isotope below has VASP's error in a for the worst test with s-like spin, and for the worst with pure p or d spin, whose a comes from polarisation alone, where there was such a test. Those errors are percentages of the all-electron HSE06 value, and a positive one lies on the side away from zero. With p or d spin, much of r²SCAN's and PBEsol's difference from HSE06 in a is this error in the core's treatment, so b and the atoms' spins compare the functionals more fairly. The field gradients weren't tested in that way. Quadrupole couplings of B, Zn, Ga, Ge and In may be somewhat off. Searching 61 defects again, with three times the random moves, found a lower state at 7 of their 183 stable charges (4%).", "definitions": "Couplings are for H = S·A·I, with the state's whole spin S, and include the sign of the isotope's magnetic moment. The isotropic part a is the contact term. The axial part b is half of the dipolar principal value of largest size, so an axial tensor has a + 2b along its axis and a − b across it. At g = 2, 28.0 MHz splits a line by 1 mT. Vzz is the electric field gradient's principal value of largest size, and η is |Vxx − Vyy|/|Vzz|. In the methods other than HSE06, b and Vzz are from the principal values whose axes lie nearest to HSE06's. An atom's spin is the net spin, in electrons, of all the space that is nearer to it than to any other atom, so a vacancy's is shared among its neighbours. The parts by angular momentum are those within its PAW sphere, which misses much of a diffuse orbital and can take in some of a neighbour's. Places are in Å from the defect's middle. They and the axes are in the Cartesian frame of the primitive cell below. A small v is a vacancy.", "notes": ["In PBEsol the largest coupling of the atom with the most spin differs between the one k-point and the mesh by 21% of the larger, so the other methods' values may be rough too."], "structure_in_HSE06": {"in_words": "One Sn lies between the sites, with 6 Si at 2.81 to 2.84 Å. A 4-fold site of Si is empty, 1.18 Å from the Sn. A 4-fold site of Si is empty, 1.17 Å from the Sn. The two empty sites are 2.36 Å apart.", "atoms_as_element_x_y_z_spin": ["Sn 0.00 0.00 0.00 -0.01", "Si -0.75 -1.92 1.92 -0.04", "Si 0.75 1.92 -1.92 -0.04", "Si 1.95 0.76 1.92 0.17", "Si 1.95 -1.92 -0.76 0.17", "Si -1.95 -0.76 -1.92 0.17", "Si -1.95 1.92 0.76 0.17"]}, "spin_on_all_atoms_by_element": {"HSE06": {"Si": 1.01, "Sn": -0.01}, "DD-PBE0": {"Si": 1.0, "Sn": 0.0}, "r²SCAN": {"Si": 1.01, "Sn": -0.01}, "PBEsol": {"Si": 0.98, "Sn": 0.02}, "PBEsol on the mesh": {"Si": 0.98, "Sn": 0.02}}, "isotopes": {"¹¹⁹Sn": {"I": "1/2", "γ/2π_MHz/T": -15.966, "natural_abundance_percent": 8.59, "tests_on_radicals": {"with s-like spin": {"all_electron_a_in_HSE06_MHz": -4108, "VASP's_error_percent": {"HSE06": -2, "r²SCAN": -3, "PBEsol": 4}}, "with pure p spin": {"all_electron_a_in_HSE06_MHz": -1134, "VASP's_error_percent": {"HSE06": -9, "r²SCAN": -22, "PBEsol": 8}}, "VASP's_error_in_b_in_HSE06_percent": 0}}, "²⁹Si": {"I": "1/2", "γ/2π_MHz/T": -8.465, "natural_abundance_percent": 4.6832, "tests_on_radicals": {"with s-like spin": {"all_electron_a_in_HSE06_MHz": -416, "VASP's_error_percent": {"HSE06": 1, "r²SCAN": -5, "PBEsol": 2}}, "with pure p spin": {"all_electron_a_in_HSE06_MHz": -145, "VASP's_error_percent": {"HSE06": 3, "r²SCAN": -15, "PBEsol": 8}}, "VASP's_error_in_b_in_HSE06_percent": -1}}}, "about_the_shells": "No symmetry was imposed on the runs. The approximate point group has those of the crystal's operations that keep the nearby atoms within 0.07 Å (0.2 Å in a flexible network, if its bonds match), and the main spins and their couplings within 15%, in HSE06 or on a mesh if one was run. Spins and tensors are averaged over it, since the supercell and its k-point often have less symmetry than the defect. Where they split like nuclei by more than that, the group found is too low. A shell is the nuclei of one element that lie about as far from the defect's middle and whose principal values match within about 5% of the largest, by symmetry or by chance. Its values are their mean, and its place, neighbours and axis are those of one of them. Only the defect's own atoms, those with the most spin and the most strongly coupled are given, and none that lies nearly as close to the defect's image in the next cell. The values are for one frozen structure, whose spin can be gathered on fewer atoms than ESR finds. A real centre that hops or tunnels between like distortions shows their average, and one on another of the host's sites may differ.", "approximate_point_group": "C2h", "shells": [{"nucleus": "¹¹⁹Sn", "count": 1, "role": "the defect's own", "caution": "Some of these results are doubtful; see the notes after them.", "place_Å": "0.00 0.00 0.00", "from_the_nearest_atom_with_the_most_spin_Å": 2.84, "neighbours": "6 Si at 2.81 to 2.84 Å", "spin_on_each_atom": {"HSE06": -0.01, "DD-PBE0": 0.004, "r²SCAN": -0.013, "PBEsol": 0.016, "PBEsol on the mesh": 0.016}, "spin_in_its_sphere_in_HSE06": {"s": -0.01, "p": -0.031, "d": 0.027, "f": 0.001}, "isotropic_a_MHz": {"HSE06": 428, "DD-PBE0": 240, "r²SCAN": 222, "PBEsol": 125, "PBEsol on the mesh": 225}, "axial_b_MHz": {"HSE06": -34.0, "DD-PBE0": -17.7, "r²SCAN": -37.4, "PBEsol": -4.72, "PBEsol on the mesh": -3.24}, "principal_values_in_HSE06_MHz": [475, 449, 360], "axis_of_b_in_HSE06": "0.25 0.68 -0.68", "notes_on_the_results": {"caution": ["Between the one k-point and the mesh, PBEsol differs by over a third in this shell's largest hyperfine coupling, so every method is rough there."]}}, {"nucleus": "²⁹Si", "count": 4, "role": "the one with the most spin in HSE06", "place_Å": "-1.95 1.92 0.76", "neighbours": "3 Si at 2.34 to 2.40 Å and 1 Sn at 2.84 Å", "spin_on_each_atom": {"HSE06": 0.17, "DD-PBE0": 0.146, "r²SCAN": 0.163, "PBEsol": 0.116, "PBEsol on the mesh": 0.097}, "spin_in_its_sphere_in_HSE06": {"s": 0.017, "p": 0.061}, "isotropic_a_MHz": {"HSE06": -149, "DD-PBE0": -124, "r²SCAN": -152, "PBEsol": -105, "PBEsol on the mesh": -81.8}, "axial_b_MHz": {"HSE06": -19.6, "DD-PBE0": -16.8, "r²SCAN": -18.6, "PBEsol": -13.2, "PBEsol on the mesh": -10.9}, "principal_values_in_HSE06_MHz": [-188, -130, -129], "axis_of_b_in_HSE06": "-0.54 0.61 0.57"}, {"nucleus": "²⁹Si", "count": 2, "caution": "Some of these results are doubtful; see the notes after them.", "place_Å": "-0.75 -1.92 1.92", "from_the_nearest_atom_with_the_most_spin_Å": 3.8, "neighbours": "3 Si at 2.34 to 2.40 Å and 1 Sn at 2.81 Å", "spin_on_each_atom": {"HSE06": -0.044, "DD-PBE0": -0.029, "r²SCAN": -0.048, "PBEsol": -0.011, "PBEsol on the mesh": 0.044}, "spin_in_its_sphere_in_HSE06": {"s": -0.007, "p": -0.015, "d": 0.001}, "isotropic_a_MHz": {"HSE06": 64.8, "DD-PBE0": 44.5, "r²SCAN": 66.9, "PBEsol": 24.5, "PBEsol on the mesh": -33.0}, "axial_b_MHz": {"HSE06": 4.79, "DD-PBE0": 3.38, "r²SCAN": 5.21, "PBEsol": 1.75, "PBEsol on the mesh": -4.76}, "principal_values_in_HSE06_MHz": [74.3, 60.2, 59.8], "axis_of_b_in_HSE06": "0.53 0.60 -0.60", "notes_on_the_results": {"caution": ["Between the one k-point and the mesh, PBEsol differs by over a third in this shell's largest hyperfine coupling, so every method is rough there."]}}, {"nucleus": "²⁹Si", "count": 4, "place_Å": "-4.78 -3.42 -2.04", "from_the_nearest_atom_with_the_most_spin_Å": 3.89, "neighbours": "4 Si at 2.35 to 2.36 Å", "spin_on_each_atom": {"HSE06": 0.016, "DD-PBE0": 0.016, "r²SCAN": 0.017, "PBEsol": 0.016, "PBEsol on the mesh": 0.012}, "spin_in_its_sphere_in_HSE06": {"s": 0.001, "p": 0.006}, "isotropic_a_MHz": {"HSE06": -9.12, "DD-PBE0": -7.8, "r²SCAN": -10.6, "PBEsol": -6.62, "PBEsol on the mesh": -6.3}, "axial_b_MHz": {"HSE06": -2.24, "DD-PBE0": -2.23, "r²SCAN": -2.37, "PBEsol": -2.15, "PBEsol on the mesh": -1.64}, "principal_values_in_HSE06_MHz": [-13.6, -7.03, -6.72], "axis_of_b_in_HSE06": "0.55 0.57 0.61"}, {"nucleus": "²⁹Si", "count": 4, "place_Å": "2.04 -4.78 -3.41", "from_the_nearest_atom_with_the_most_spin_Å": 3.9, "neighbours": "4 Si at 2.35 to 2.36 Å", "spin_on_each_atom": {"HSE06": 0.016, "DD-PBE0": 0.016, "r²SCAN": 0.017, "PBEsol": 0.015, "PBEsol on the mesh": 0.012}, "spin_in_its_sphere_in_HSE06": {"s": 0.001, "p": 0.007, "d": 0.001}, "isotropic_a_MHz": {"HSE06": -8.16, "DD-PBE0": -6.56, "r²SCAN": -9.42, "PBEsol": -4.51, "PBEsol on the mesh": -6.02}, "axial_b_MHz": {"HSE06": -2.34, "DD-PBE0": -2.28, "r²SCAN": -2.35, "PBEsol": -2.07, "PBEsol on the mesh": -1.67}, "principal_values_in_HSE06_MHz": [-12.8, -5.91, -5.72], "axis_of_b_in_HSE06": "-0.51 0.60 0.62"}, {"nucleus": "²⁹Si", "count": 4, "place_Å": "4.72 -4.72 -0.68", "from_the_nearest_atom_with_the_most_spin_Å": 3.93, "neighbours": "4 Si at 2.36 to 2.39 Å", "spin_on_each_atom": {"HSE06": 0.012, "DD-PBE0": 0.011, "r²SCAN": 0.013, "PBEsol": 0.01, "PBEsol on the mesh": 0.008}, "spin_in_its_sphere_in_HSE06": {"s": 0.001, "p": 0.005}, "isotropic_a_MHz": {"HSE06": -8.62, "DD-PBE0": -7.48, "r²SCAN": -10.2, "PBEsol": -6.58, "PBEsol on the mesh": -5.04}, "axial_b_MHz": {"HSE06": -1.67, "DD-PBE0": -1.54, "r²SCAN": -1.72, "PBEsol": -1.28, "PBEsol on the mesh": -1.07}, "principal_values_in_HSE06_MHz": [-12.0, -7.06, -6.86], "axis_of_b_in_HSE06": "-0.59 0.60 0.54"}, {"nucleus": "²⁹Si", "count": 2, "place_Å": "-0.68 -4.72 4.72", "from_the_nearest_atom_with_the_most_spin_Å": 6.69, "neighbours": "4 Si at 2.36 to 2.38 Å", "spin_on_each_atom": {"HSE06": -0.005, "DD-PBE0": -0.004, "r²SCAN": -0.005, "PBEsol": -0.002, "PBEsol on the mesh": 0.003}, "spin_in_its_sphere_in_HSE06": {"s": -0.001, "p": -0.002}, "isotropic_a_MHz": {"HSE06": 4.76, "DD-PBE0": 3.41, "r²SCAN": 5.51, "PBEsol": 1.88, "PBEsol on the mesh": -1.05}, "axial_b_MHz": {"HSE06": 0.58, "DD-PBE0": 0.4, "r²SCAN": 0.62, "PBEsol": 0.17, "PBEsol on the mesh": -0.56}, "principal_values_in_HSE06_MHz": [5.91, 4.26, 4.1], "axis_of_b_in_HSE06": "0.58 0.58 -0.58"}], "agreement_between_methods": {"about": "Each is against HSE06. The overlap is 1 − Σ|s − s′|/Σ(|s| + |s′|) over all atoms, and is 1 where their spins are the same. The counts and the mean are over the shells above that have a principal value of 5 MHz or more in HSE06, and the mean is of the changes' sizes, in the principal value whose axis lies nearest to that of HSE06's largest.", "DD-PBE0": {"overlap_of_the_atoms'_spins": 0.92, "shells_with_the_same_sign_of_a": "7 of 7", "same_strongest_shell": true, "mean_change_in_the_largest_principal_value_percent": 22}, "r²SCAN": {"overlap_of_the_atoms'_spins": 0.96, "shells_with_the_same_sign_of_a": "7 of 7", "same_strongest_shell": true, "mean_change_in_the_largest_principal_value_percent": 14}, "PBEsol": {"overlap_of_the_atoms'_spins": 0.8, "shells_with_the_same_sign_of_a": "7 of 7", "same_strongest_shell": true, "mean_change_in_the_largest_principal_value_percent": 43}}, "host_crystal": {"space_group": "Fd-3m", "primitive_cell_Å": ["0.0000 2.7221 -2.7221", "-2.7221 -2.7221 0.0000", "0.0000 2.7221 2.7221"], "supercell_matrix": [[-3, -6, -3], [-3, 0, 3], [-3, 0, -3]], "nearest_image_Å": 16.3}, "run_times": ["a rough start in PBEsol or PBEsol+U, an HSE06 relaxation, and the couplings in HSE06 and then in the three other methods, and in PBEsol on a mesh, in VASP (215 atoms): 10,107 s on 32 vCPUs (AMD EPYC)."]}